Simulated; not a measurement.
{"film": "hydrogenated amorphous silicon carbide (SiC:H) with 42% H", "gas": "Kr", "method": "Plane-wave PAW DFT in VASP 6.6.1, at Γ, in fixed periodic cells with one neutral molecule or atom of the gas. The learned potential PET-MAD-S 1.6, with D3, proposed the sites and paths, and chose the optimiser's steps. Any structure here was then relaxed on r²SCAN+rVV10's own forces, with a cutoff of 400 eV and VASP's standard PAW datasets for most non-metals. Those settings also gave the vibrations, and leave multiple bonds such as N₂'s about 1% too long. Energies are single points at those structures, with more accurate datasets and a cutoff of 600 eV, in r²SCAN+rVV10, rev-vdW-DF2, PBE0-D3(BJ) and r²SCAN. The last lacks long-range dispersion, and any of them may prefer another site or path than the first's. Spin is assumed to be absent. Energies have no zero-point or thermal term, unless they say so.", "cells": "The film is modelled by 5 periodic cells, with no surface, which were chosen from 12 for a low energy and a wide gap. Each was built from chosen groups, with no dangling bond, by Wooten, Winer and Weaire's bond switching on our own rough springs, at a chosen 1.95 g/cm³, so its chemistry is assumed, and a deposited film has more defects. The learned potential PET-MAD-S 1.6 then relaxed each, with or without a brief anneal, and kept whichever of 70 or more local disturbances lowered it, and r²SCAN+rVV10 relaxed it to zero stress. This case tried 5 of them, with their atoms relaxed again in VASP.", "check_against_measurements": "This case has no verdict of its own. r²SCAN+rVV10's medians, with zero-point energy, were compared with measurements by marks that were set beforehand. Plain, melt-quenched amorphous SiO₂ passes, against silica glass. For He, Ne, H₂, O₂, Ar and N₂ the barriers to diffusion are off by 0.11 eV (14%) on average, and the permeabilities, at 200 to 1,000 °C, by a factor of 5. With Kr too, the permeabilities' activation energies are off by 0.16 eV (19%). Ar's barriers are too high, and O₂'s and N₂'s too low. SiO₂ of ordinary density that was built by bond switching is too open: its permeabilities are about 30 times too high, and their activation energies just miss their mark of 25%. A looser set of four barriers to diffusion, whose real films may differ from these cells, is off by 44%, and misses its mark of 35%. He's in amorphous ZrSiO₄ is within 1%, and water's is too low by under 10% in SiO₂ and by about a quarter in porous SiCOH, but H₂'s in hydrogenated carbon is six times too high. Against membranes that probably have pores or defects, with no mark, the activation energies of He and H₂ in SiC:H are six to eight times too high, and in the most methylated SiCOH, He's is about 20% too high and CO₂'s a third of the measured one. So a deposited film may pass a gas far more easily than these cells do.", "known_errors": "These are of the barrier to permeation in r²SCAN+rVV10, with percentages of the values' mean size. A case's cells scatter by 0.42 eV (37%) on average, as a standard deviation, so a median of five is itself rough. In cells of 22 films, nearly all of light elements, eight k-points or single points in a second code (our DFT code) each moved it by under 0.01 eV (under 1%) on average. Relaxing at the final settings moved it by 0.02 eV (1%), mostly through one cell that fell by a fifth. In the learned potential, eight copies of the cell with one molecule lowered it by 0.04 eV (3%) on average, and by up to 0.12 eV, in the 20 that converged. A harder search from another seed gave the same value, to 0.03 eV, in 24 of 28 cells, a lower one in two, a higher one in one, and no path in one. ", "film_alone": {"atoms_in_a_cell": {"Si": 40, "C": 44, "H": 60}, "density_g_per_cm3": 1.96, "median_gap_at_Γ_eV": {"r²SCAN+rVV10": 3.07, "rev-vdW-DF2": 2.79, "PBE0-D3(BJ)": 4.47, "r²SCAN": 3.1}}, "definitions": "A cell's path is the lowest that was found on which the gas can go on without end, in any one direction, through the periodic film. A window is a narrow place between two voids, and a top is a maximum of the energy along a path. The barrier to permeation is the highest top's energy minus the free gas's, and is negative where the whole path lies below that. The barrier to diffusion is that top's energy minus the cell's lowest site's, for a gas that has come to equilibrium among the sites. The gas has to stay whole, with no new covalent bond, though it may bind to a metal's ion, and H₂O, NH₃, HF and H₂ to any cation. Nothing here includes pinholes, cracks, grain boundaries, pores wider than a cell or transport after a reaction, any of which can carry far more in a real film. The potential searched the windows, dropping any hop in which the gas reacts, and it alone shows that a path joins up. DFT converged those of its tops that could be the highest, and their rivals, and then relaxed to both sides of the highest. A ring is a loop of the film's bonds at that top. The gas is followed in straight lines from the top to the minima on both sides, and may cross the smallest ring well before or after the top, which counts only if that ring is still whole. A larger ring is also named if one was found around the gas at the top. A top's lowest vibration is taken for the one along the path, and is left out. The gas's vibrations are harmonic, with the film held. One whose force constant is negative or under 0.05 eV/Å² is listed as soft, and is raised to that wherever it's used. The film's strain energy is that of its atoms as they stand, with the gas taken away, minus the relaxed film's. Two of the film's atoms count as bonded up to 0.33 Å beyond their covalent radii's sum, but not a metal to a metal, Si or Ge, nor two cations that only share an edge. A bond is listed as broken or made only if their distance also changes by more than 0.5 Å.", "cells_with_a_value": 5, "median_barrier_to_permeation_eV": {"r²SCAN+rVV10": 2.79, "rev-vdW-DF2": 2.77, "PBE0-D3(BJ)": 2.6, "r²SCAN": 3.07}, "methods_with_dispersion_agree_on_that": {"on_the_sign": true, "spread_eV": 0.19, "as_a_percent_of_r²SCAN+rVV10's": 7}, "median_barrier_to_diffusion_eV": {"r²SCAN+rVV10": 2.49, "rev-vdW-DF2": 2.4, "PBE0-D3(BJ)": 2.27, "r²SCAN": 2.48}, "r²SCAN+rVV10's_medians_with_the_gas's_zero-point_energy_eV": {"permeation": 2.81, "diffusion": 2.5}, "rough_permeability": {"about": "By transition-state theory at each cell's highest top alone: (kT/h) × (q_top/q_gas) × exp(−E/kT) × L²/(3V) ÷ RT. E is the barrier to permeation with no zero-point energy, L the path's repeat and V the cell's volume. q_top is the partition function of the gas's vibrations there, less the lowest, and q_gas the free ideal gas's in a unit volume, both from the bottoms of their wells. Every method takes r²SCAN+rVV10's vibrations. For a dilute gas, the flux through a film is this times the difference in pressure, divided by the thickness. It leaves out other paths and tops, tunnelling, the film's own motion and any change in the film on heating. It's therefore uncertain by a power of ten at best, and by many where the barrier is high, the film is cold or the cells differ.", "median_log10_of_mol_per_m_s_Pa": {"25 °C": {"r²SCAN+rVV10": -61.9, "rev-vdW-DF2": -61.5, "PBE0-D3(BJ)": -58.7, "r²SCAN": -66.7}, "200 °C": {"r²SCAN+rVV10": -44.3, "rev-vdW-DF2": -44.1, "PBE0-D3(BJ)": -42.3, "r²SCAN": -47.4}, "400 °C": {"r²SCAN+rVV10": -35.4, "rev-vdW-DF2": -35.2, "PBE0-D3(BJ)": -34.0, "r²SCAN": -37.5}}, "r²SCAN+rVV10's_in_each_cell": {"25 °C": [-68.9, -68.0, -42.6, -61.9, -47.6], "200 °C": [-48.8, -48.3, -32.1, -44.3, -35.3], "400 °C": [-38.6, -38.2, -26.8, -35.4, -29.1]}}, "by_cell": {"cell 1": {"search": "The potential tried 72 windows and relaxed 18 hops among 18 sites, in 15,117 force calls. The path repeats after 11.2 Å. DFT was run at 1 of its 3 tops, and at 1 of rival paths.", "highest_top": {"energy_above_the_free_gas_eV": {"r²SCAN+rVV10": 3.2, "rev-vdW-DF2": 3.15, "PBE0-D3(BJ)": 2.99, "r²SCAN": 3.52}, "r²SCAN+rVV10": {"it_is": "a converged saddle", "zero-point_energy_above_the_free_gas's_eV": 0.02, "gas's_wavenumbers_per_cm": [170, 190], "nearest_contacts_Å": "Kr···H 2.29, Kr···H 2.37, Kr···H 2.43, Kr···H 2.51, Kr···H 2.61, Kr···C 2.76", "gas's_Bader_charge": 0.0, "from_its_centre_to_the_untouched_film's_nearest_atom_Å": 1.01, "film's_largest_move_Å": "H 1.43", "film's_strain_energy_eV": 1.94, "film's_bonds_changed": "none", "film's_atoms_within_4_Å_of_that_centre": "H -2.10 -0.13 -0.89; H 0.22 0.21 2.35; H 0.62 -0.02 -2.35; H -0.81 -1.39 1.93; H -1.56 -1.78 -1.09; C 1.15 0.75 2.40; C 1.53 0.56 -2.26; C -2.40 -1.16 -0.81; H 1.63 -2.36 -1.01; H -1.22 2.48 1.37; Si 1.49 2.26 -1.52; H -2.78 1.52 0.04; C -1.83 -1.36 2.31; Si 1.24 2.49 1.74; Si 2.68 -0.18 1.88; H -0.85 -3.18 0.25; Si 2.98 -0.38 -1.53; C 2.24 2.56 0.15; H -1.96 -0.38 2.77; C 3.22 -1.12 0.31; Si -3.05 -1.53 0.88; C -0.45 3.26 1.49; H -0.34 -1.60 -3.33; C 0.05 3.43 -1.63; H 1.36 0.82 3.47; H 1.88 0.72 -3.29"}}, "barrier_to_diffusion_eV": {"r²SCAN+rVV10": 2.99, "rev-vdW-DF2": 2.9, "PBE0-D3(BJ)": 2.84, "r²SCAN": 2.98}, "the_step_across_that_top_in_r²SCAN+rVV10": {"gas's_move_Å": 6.7, "film's_largest_move_Å": 0.7, "smallest_ring_found_that_the_gas_passes_through": "Si₁₃C₁₁", "top_above_the_minima_on_its_two_sides,_at_the_relaxations'_settings_eV": [1.54, 3.0]}}, "cell 2": {"search": "The potential tried 72 windows and relaxed 15 hops among 25 sites, in 13,094 force calls. The path repeats after 10.9 Å. DFT was run at 1 of its 3 tops, and at 0 of rival paths.", "highest_top": {"energy_above_the_free_gas_eV": {"r²SCAN+rVV10": 3.14, "rev-vdW-DF2": 3.15, "PBE0-D3(BJ)": 2.82, "r²SCAN": 3.44}, "r²SCAN+rVV10": {"it_is": "a converged saddle", "zero-point_energy_above_the_free_gas's_eV": 0.02, "gas's_wavenumbers_per_cm": [150, 200], "nearest_contacts_Å": "Kr···H 2.28, Kr···H 2.37, Kr···H 2.44, Kr···H 2.54, Kr···H 2.61, Kr···H 2.71", "gas's_Bader_charge": -0.01, "from_its_centre_to_the_untouched_film's_nearest_atom_Å": 1.42, "film's_largest_move_Å": "H 1.00", "film's_strain_energy_eV": 1.41, "film's_bonds_changed": "none", "film's_atoms_within_4_Å_of_that_centre": "H 1.86 0.25 -1.29; H 0.33 1.59 1.72; H -0.22 -0.40 -2.40; H -0.60 -1.09 2.21; H -1.89 -0.34 -1.77; H 2.14 -0.71 1.51; H -0.10 -2.60 -0.82; Si -2.14 -1.74 0.30; C -2.63 -0.42 -0.97; Si 2.66 1.02 -0.35; H 1.99 0.94 1.91; C -1.64 -1.35 2.08; C 2.68 0.22 1.43; Si -0.86 2.39 1.98; C -1.13 -2.97 -0.70; H 1.41 -0.26 -3.01; Si -3.07 1.29 -0.20; H 1.53 2.81 0.99; C 0.38 -0.45 -3.31; C -2.01 2.83 0.53; C 2.23 2.77 0.16; Si -2.69 0.15 2.57; H -1.68 2.68 -2.17; H 1.01 -2.37 2.93; H 1.86 3.41 -0.65; H 2.98 -2.04 1.58"}}, "barrier_to_diffusion_eV": {"r²SCAN+rVV10": 2.49, "rev-vdW-DF2": 2.4, "PBE0-D3(BJ)": 2.27, "r²SCAN": 2.48}, "the_step_across_that_top_in_r²SCAN+rVV10": {"gas's_move_Å": 4.5, "film's_largest_move_Å": 0.6, "smallest_ring_found_that_the_gas_passes_through": "Si₁₂C₁₂", "top_above_the_minima_on_its_two_sides,_at_the_relaxations'_settings_eV": [1.47, 2.47]}}, "cell 3": {"search": "The potential tried 72 windows and relaxed 24 hops among 18 sites, in 14,646 force calls. The path repeats after 11.3 Å. DFT was run at 1 of its 3 tops, and at 1 of rival paths.", "highest_top": {"energy_above_the_free_gas_eV": {"r²SCAN+rVV10": 1.66, "rev-vdW-DF2": 1.69, "PBE0-D3(BJ)": 1.51, "r²SCAN": 1.95}, "r²SCAN+rVV10": {"it_is": "a converged saddle", "zero-point_energy_above_the_free_gas's_eV": 0.02, "gas's_wavenumbers_per_cm": [90, 150], "nearest_contacts_Å": "Kr···H 2.46, Kr···H 2.48, Kr···H 2.49, Kr···H 2.57, Kr···H 2.64, Kr···C 2.92", "gas's_Bader_charge": 0.0, "from_its_centre_to_the_untouched_film's_nearest_atom_Å": 1.53, "film's_largest_move_Å": "H 2.30", "film's_strain_energy_eV": 1.21, "film's_bonds_changed": "none", "film's_atoms_within_4_Å_of_that_centre": "H -0.89 -2.11 0.90; H 1.78 -0.17 -1.72; H -0.67 1.97 1.36; H -0.08 2.56 -0.19; H 0.52 -2.31 -1.16; C -0.16 2.79 0.87; H -2.98 0.35 0.01; H -2.43 1.07 -1.51; H -1.58 -1.71 -1.98; C 2.79 -0.53 -1.53; C 1.13 -3.04 -0.59; H 2.76 -1.49 1.08; C -3.16 0.38 -1.07; Si 2.71 -2.03 -0.31; H 2.11 2.61 -0.81; Si -0.21 -3.41 0.75; H -0.40 1.36 3.22; H 3.36 0.30 -1.10; H 1.63 0.21 3.25; H -3.09 -1.25 1.52; Si -3.00 -1.26 -1.97; H -0.78 3.67 0.95"}}, "barrier_to_diffusion_eV": {"r²SCAN+rVV10": 1.74, "rev-vdW-DF2": 1.73, "PBE0-D3(BJ)": 1.61, "r²SCAN": 1.74}, "the_step_across_that_top_in_r²SCAN+rVV10": {"gas's_move_Å": 7.2, "film's_largest_move_Å": 1.8, "smallest_ring_found_that_the_gas_passes_through": "Si₁₃C₁₃", "top_above_the_minima_on_its_two_sides,_at_the_relaxations'_settings_eV": [1.55, 1.74]}}, "cell 4": {"search": "The potential tried 72 windows and relaxed 14 hops among 11 sites, in 11,977 force calls. The path repeats after 11.3 Å. DFT was run at 1 of its 3 tops, and at 1 of rival paths.", "highest_top": {"energy_above_the_free_gas_eV": {"r²SCAN+rVV10": 2.79, "rev-vdW-DF2": 2.77, "PBE0-D3(BJ)": 2.6, "r²SCAN": 3.07}, "r²SCAN+rVV10": {"it_is": "a converged saddle", "zero-point_energy_above_the_free_gas's_eV": 0.02, "gas's_wavenumbers_per_cm": [110, 200], "nearest_contacts_Å": "Kr···H 2.16, Kr···H 2.35, Kr···H 2.51, Kr···H 2.57, Kr···H 2.66, Kr···C 2.72", "gas's_Bader_charge": 0.0, "from_its_centre_to_the_untouched_film's_nearest_atom_Å": 1.42, "film's_largest_move_Å": "H 1.51", "film's_strain_energy_eV": 1.73, "film's_bonds_changed": "none", "film's_atoms_within_4_Å_of_that_centre": "H 1.59 -1.29 -0.68; H -1.24 1.83 -0.80; H -0.47 2.35 0.72; H 1.23 -1.81 1.35; H 1.82 0.64 -1.83; C -0.67 2.62 -0.32; H -1.67 -1.65 -1.39; H -1.64 1.05 2.03; Si -0.04 -2.52 1.65; H -0.52 -1.35 -2.70; C 1.81 -2.14 -1.32; C -1.72 -1.75 2.01; C -1.04 -2.13 -2.14; H 2.70 1.95 0.04; H 2.16 -0.18 2.73; Si -1.92 -0.11 2.91; Si 0.28 -3.25 -1.39; Si 0.92 3.25 -1.21; H -3.57 -0.67 0.41; C 2.59 0.56 -2.62; H -1.34 3.47 -0.28; H -0.34 0.69 -3.69; C -0.23 -3.88 0.39; C 2.75 2.71 -0.76; Si -3.30 -1.98 1.06"}}, "barrier_to_diffusion_eV": {"r²SCAN+rVV10": 3.14, "rev-vdW-DF2": 3.13, "PBE0-D3(BJ)": 2.97, "r²SCAN": 3.15}, "the_step_across_that_top_in_r²SCAN+rVV10": {"gas's_move_Å": 6.4, "film's_largest_move_Å": 2.3, "smallest_ring_found_that_the_gas_passes_through": "Si₉C₉", "top_above_the_minima_on_its_two_sides,_at_the_relaxations'_settings_eV": [3.15, 1.81]}}, "cell 5": {"search": "The potential tried 71 windows and relaxed 14 hops among 22 sites, in 11,444 force calls. The path repeats after 11.1 Å. DFT was run at 1 of its 6 tops, and at 0 of rival paths.", "highest_top": {"energy_above_the_free_gas_eV": {"r²SCAN+rVV10": 1.94, "rev-vdW-DF2": 2.0, "PBE0-D3(BJ)": 1.74, "r²SCAN": 2.23}, "r²SCAN+rVV10": {"it_is": "a converged saddle", "zero-point_energy_above_the_free_gas's_eV": 0.02, "gas's_wavenumbers_per_cm": [120, 200], "nearest_contacts_Å": "Kr···H 2.08, Kr···H 2.53, Kr···H 2.56, Kr···H 2.57, Kr···H 2.58, Kr···H 2.79", "gas's_Bader_charge": 0.0, "from_its_centre_to_the_untouched_film's_nearest_atom_Å": 1.64, "film's_largest_move_Å": "H 1.30", "film's_strain_energy_eV": 0.79, "film's_bonds_changed": "none", "film's_atoms_within_4_Å_of_that_centre": "H -1.94 -0.67 0.29; H 0.49 -1.62 1.88; H 1.33 1.67 1.42; H 0.45 0.39 -2.50; H 2.46 -0.36 -0.66; H -0.35 2.76 0.16; H -0.92 1.96 1.77; C 2.63 0.69 -0.85; C -2.70 -0.99 -0.39; C 0.99 -1.13 2.72; Si 2.64 1.50 0.78; H 1.90 -2.37 -0.96; Si 1.77 1.03 -2.46; H -1.55 -0.32 -2.87; H -1.83 -1.67 2.25; C -0.50 2.01 2.77; Si 0.20 0.41 3.48; Si -2.46 -1.32 -2.26; C 0.04 3.75 -0.05; H -3.24 1.58 -1.19; H 0.48 3.04 -2.55"}}, "barrier_to_diffusion_eV": {"r²SCAN+rVV10": 1.72, "rev-vdW-DF2": 1.72, "PBE0-D3(BJ)": 1.59, "r²SCAN": 1.72}, "the_step_across_that_top_in_r²SCAN+rVV10": {"gas's_move_Å": 4.9, "film's_largest_move_Å": 0.7, "smallest_ring_found_that_the_gas_passes_through": "our search found none, but can miss a large one", "top_above_the_minima_on_its_two_sides,_at_the_relaxations'_settings_eV": [0.67, 1.22]}}}, "run_times": ["r²SCAN+rVV10 relaxation and vibrations of the free gas, in VASP (1 atoms): 47 s on 16 vCPUs (AMD EPYC).", "single points in r²SCAN+rVV10, then rev-vdW-DF2, then r²SCAN, then PBE0-D3(BJ), in VASP, 16 runs (1 to 145 atoms): 177 to 1,477 s each on 16 vCPUs (AMD EPYC, Intel Xeon).", "r²SCAN+rVV10 relaxation of the film alone, in VASP, 11 runs (144 atoms): 176 to 610 s each on 16 vCPUs (AMD EPYC, Intel Xeon).", "the search for sites and paths with the learned potential PET-MAD-S 1.6, 5 runs (145 atoms): 1,921 to 3,735 s each on 16 vCPUs (AMD EPYC, Intel Xeon).", "r²SCAN+rVV10 relaxation of the gas at a site, in VASP, 12 runs (145 atoms): 128 to 373 s each on 16 vCPUs (AMD EPYC, Intel Xeon).", "r²SCAN+rVV10 search for the saddle at a top, in VASP, 8 runs (145 atoms): 317 to 445 s each on 16 vCPUs (AMD EPYC, Intel Xeon).", "r²SCAN+rVV10 relaxations from both sides of the highest top, in VASP, 5 runs (145 atoms): 1,149 to 2,047 s each on 16 vCPUs (AMD EPYC, Intel Xeon).", "single points in r²SCAN+rVV10, in VASP, 10 runs (144 atoms): 180 to 330 s each on 16 vCPUs (AMD EPYC, Intel Xeon).", "r²SCAN+rVV10 vibrations of the gas in the held film, in VASP, 10 runs (145 atoms): 259 to 516 s each on 16 vCPUs (AMD EPYC, Intel Xeon)."]}